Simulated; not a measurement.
{"formula": "Rb2Sn2SeS2", "space_group": "C2/m", "property": "orbital make-up of the electronic states", "method": {"name": "r²SCAN+rVV10, with Löwdin's projections of the states", "program": "our DFT code", "known_error": "In our tests on 61 crystals, our DFT code and VASP agreed within 0.05 eV on a centre and 1 point on a share nine times in ten, but another choice of orbitals often changes a share by 10 to 60% of itself, and typically moves a centre by 0.1 eV, or by 0.3 for an early metal's d and 0.7 for a metal's p."}, "notes": ["Our DFT code projects the states on free atoms' orbitals, made orthogonal by Löwdin's method, and our own script averages over energy, so counts and shares are approximate.", "A shell's centre is the mean energy of the middle 80% of its filled states, over all its element's atoms, and its marks are the means around their 10% and 90% points. Its count includes its share of the bonds, so a formally empty shell has one too.", "Energies are from the valence-band top, and states are counted down to −17 eV. A shell may have gaps between its marks, so its centre is a mean and needn't be a level. Weight in a distant band can pull a mark far out, and the centre too.", "The shares of the highest filled and the lowest empty state are means over any states that are degenerate with them. Those within 0.3 eV can differ, since a flatter band nearby can outweigh that state.", "The rest of the states lies in shells that aren't named, such as most elements' outer s, or in no orbital, as between the atoms. Most metals' empty p shells aren't projected on, so their neighbours' counts and shares take in part of that weight.", "These states are calculated without spin–orbit coupling, which would split Rb 4p, Se 4p and Sn 5p."], "caution": "The crystal's structure or ground state is in some doubt; see the notes after the results.", "structure": {"cell": {"a": 13.195, "b": 3.974, "c": 9.621, "beta": 121.62}, "sites": [["Rb", "4i", 0.4413, 0, 0.6679], ["Sn", "4i", 0.2351, 0, 0.127], ["Se", "2a", 0, 0, 0], ["S", "4i", 0.189, 0, 0.6648]], "relaxed_in": "r²SCAN+rVV10", "starting_structure": "a calculated one from the Alexandria database"}, "values": {"filled_shells": {"Rb 4p": {"electrons_per_atom": 6.0, "centre_eV": -11.67, "lower_mark_eV": -11.9, "upper_mark_eV": -11.5}, "Sn 5s": {"electrons_per_atom": 1.7, "centre_eV": -6.54, "lower_mark_eV": -10.9, "upper_mark_eV": -1.2}, "Sn 5p": {"electrons_per_atom": 2.0, "centre_eV": null, "lower_mark_eV": null, "upper_mark_eV": -1.7}, "Se 4p": {"electrons_per_atom": 4.9, "centre_eV": -2.4, "lower_mark_eV": -5.4, "upper_mark_eV": -1.1}, "S 3p": {"electrons_per_atom": 4.9, "centre_eV": -2.99, "lower_mark_eV": -5.4, "upper_mark_eV": -1.6}}, "shares_within_0.3_eV_of_the_valence_band_top_percent": {"S 3p": 43, "Sn 5s": 29, "Sn 5p": 15, "Se 4p": 5, "the rest": 8}, "shares_within_0.3_eV_of_the_conduction_band_bottom_percent": {"Sn 5p": 68, "S 3p": 11, "Sn 5s": 4, "Se 4p": 2, "the rest": 15}, "shares_of_the_highest_filled_state_percent": {"S 3p": 46, "Sn 5s": 31, "Sn 5p": 14, "Se 4p": 4, "the rest": 5}, "shares_of_the_lowest_empty_state_percent": {"Sn 5p": 68, "S 3p": 10, "Sn 5s": 6, "the rest": 16}}, "ground_state": {"method": "r²SCAN+rVV10", "program": "our DFT code", "energy_above_hull_meV_per_atom": 52, "magnetic_order": "none"}, "notes_on_the_results": {"notes": ["Part of Sn 5p lies far down, among the s bands, which pull its lower mark down to −12.5 eV, and can pull its centre too, which comes out at −4.59 eV, so neither is given as a value.", "The highest energy at which Rb 4p holds most of the states is −11.41 eV, and the next band begins 3.00 eV above that.", "The remaining notes are on the crystal's structure and ground state.", "At its size, the gap in r²SCAN+rVV10 is typically 20 to 40% too narrow, by our tests, and can be under half the real one."]}, "run_times": {"this_property": ["Our DFT code, r²SCAN+rVV10 single point with density of states (7 atoms, 8×8×8 k-mesh, 15×15×15 k-mesh for the density of states): 85 s on 16 vCPUs (Intel Xeon)."]}}